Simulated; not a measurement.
{"formula": "Ca3SnS4", "space_group": "P4/mmm", "property": "Mössbauer parameters", "of": {"nucleus": "119Sn"}, "method": {"name": "r²SCAN", "program": "dft", "known_error": "In our tests its isomer shifts missed 27 measured ones by 0.12 mm/s on average, and its splittings were typically a quarter off, and too large for tin(II)."}, "notes": ["The parameters are for atoms at rest. Velocities are for the γ ray of 23.87 keV. The splitting has the sign of eQVzz, for the excited level's tabulated quadrupole moment Q of −132 mb (Stone, IAEA, INDC(NDS)-0833, 2021).", "The isomer shift is against CaSnO₃ or SnO₂, from the density at the nucleus by a straight line that is fitted to the measured shifts of 27 sites. How well it ranks similar crystals hasn't been tested.", "Spin–orbit coupling is left out, which can move the gradients at and beside Sn. In our tests it moved some heavy elements' by next to nothing, and Bi's in Bi₂Se₃ by over half."], "values": {"sites": {"Sn": {"isomer_shift_mm_per_s": 3.92, "quadrupole_splitting_mm_per_s": -0.48, "Vzz_1e21_V_per_m2": 5.8, "asymmetry": 0, "Vzz_axis": "along c (towards a neighbouring S)"}}}, "structure": {"cell": {"a": 4.05, "c": 11.494}, "sites": [["Ca", "1a", 0, 0, 0], ["Ca", "2h", 0.5, 0.5, 0.2491], ["Sn", "1b", 0, 0, 0.5], ["S", "1c", 0.5, 0.5, 0], ["S", "1d", 0.5, 0.5, 0.5], ["S", "2g", 0, 0, 0.2468]], "relaxed_in": "r²SCAN", "starting_structure": "a calculated one from the Alexandria database"}, "ground_state": {"method": "r²SCAN", "program": "dft", "energy_above_hull_meV_per_atom": 34, "magnetic_order": "none"}, "notes_on_the_results": {"notes": ["By Löwdin's projections, Sn's valence shell holds 1.88 s and 1.66 p electrons, of which the p orbital along the axis of Vzz holds 0.52 electrons, and the two across it 0.57 each on average. These counts move charge from anions to cations, so they compare only between sites with like neighbours, and to about 0.03 electron. In our tests an imbalance of under 0.2 electron followed the gradient poorly. In a few test crystals an s electron was worth about +3.6 mm/s of shift, and a p electron −0.4.", "The remaining notes are on the crystal's structure and ground state.", "At its size, the gap in r²SCAN is typically 20 to 40% too narrow, by our tests, and can be under half the real one."]}, "run_times": {"this_property": ["r²SCAN single point with electric field gradients (8 atoms, 196 k-points): 6 s on 4 vCPUs (AMD EPYC).", "r²SCAN single point (8 atoms, 196 k-points): 7 s on 4 vCPUs (AMD EPYC).", "Together these used 52 vCPU-seconds."]}}